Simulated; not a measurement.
{"formula": "YMgCu", "space_group": "C2/m", "property": "Bader charges", "method": {"name": "r²SCAN, with Bader's analysis of an all-electron density by linearised augmented plane waves (LAPW), on the structure that was relaxed by PAW", "program": "The DFT code, after a first analysis in the DFT code", "known_error": "LAPW is used since a first analysis by PAW showed a very flat density between the atoms. There a small change of the density can create, remove or multiply the electrons outside the atoms, and the DFT code warns that even a small error or strain can change an atom's charge by over 1 e. We give no figure for LAPW's own error, and these values are for one functional, one volume and one k-mesh, and for its default basis. A larger basis can still change or remove a faint maximum."}, "notes": ["A Bader charge is not an oxidation state: in a salt it's usually smaller, and in an alloy it also counts how the atoms share the space.", "Our own script averages the atoms' charges, and gives any maximum of the density on a bond between two like atoms of a non-metal or metalloid to those atoms.", "Electrons between the atoms, as in an electride, count as an atom's unless the density has a maximum there."], "caution": "The crystal's structure or ground state is in some doubt; see the notes after the results.", "structure": {"cell": {"a": 10.267, "b": 4.008, "c": 7.495, "beta": 122.32}, "sites": [["Y", "4i", 0.0757, 0, 0.3361], ["Mg", "4i", 0.3196, 0, 0.9225], ["Cu", "4i", 0.3671, 0, 0.3361]], "relaxed_in": "r²SCAN", "starting_structure": "a calculated one from the Alexandria database"}, "values": {"mean_charges_e": {"Y": 1.45, "Mg": 0.83, "Cu": -2.28}, "mean_basin_volumes_Å3": {"Y": 18.8, "Mg": 13.9, "Cu": 32.4}}, "ground_state": {"method": "r²SCAN", "program": "dft", "energy_above_hull_meV_per_atom": 18, "magnetic_order": "none"}, "notes_on_the_results": {"notes": ["LAPW finds no maxima of the density that belong to no atom, but a small change of the density could create some.", "A run by PAW on the same build, with a cutoff of 700 eV, has no electrons outside the atoms, and the same charges within 0.01 e.", "The remaining notes are on the crystal's structure and ground state.", "Another structure of this formula, one from the Materials Project in space group P-62m, lies 17 meV per atom below the crystal."]}, "run_times": {"this_property": ["r²SCAN single point with Bader charges (6 atoms, 720 k-points): 44 s on 4 vCPUs (Intel Xeon).", "r²SCAN all-electron LAPW single point with Bader charges (6 atoms, 720 k-points): 3.2 min on 4 vCPUs (Intel Xeon).", "r²SCAN single point with Bader charges (6 atoms, 720 k-points, 700 eV cutoff): 31 s on 4 vCPUs (Intel Xeon).", "Together these used 18 vCPU-minutes."]}}